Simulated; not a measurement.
{"formula": "C7H5CuN5O3", "space_group": "P-1", "property": "refractive index and optical absorption", "method": {"name": "r²SCAN+rVV10 by independent particles, moved to HSE06's gap, without excitons, local fields, phonons or spin–orbit coupling", "program": "dft", "known_error": "We have no test on magnets, and in our tests on 54 other crystals with direct gaps over 1.2 eV, it missed the refractive index measured below the gap by 3% on average."}, "notes": ["The onsets share the error of HSE06's gap. In our tests on nine magnetic oxides of copper, HSE06's gap was always wider than the measured one, by 1.4 eV on average.", "Coordinates of k are in the reciprocal axes of the conventional cell.", "The remaining notes are on the crystal's structure and ground state.", "r²SCAN binds monovalent Cu in oxides too weakly against divalent Cu and the metal, by about 0.1 eV for each Cu atom in our test against measurement. So it makes Cu₂O unstable against CuO and Cu, though the real one is stable.", "Without a U, the gap in r²SCAN+rVV10 of a compound with moments on an open d shell can be several times too narrow.", "r²SCAN+rVV10 can choose the wrong magnetic order, or give one to a crystal that really has none."], "caution": "Some of these results are doubtful; see the notes after them.", "values": {"refractive_index_at_long_wavelengths": 1.73, "electronic_permittivity": 3.0, "refractive_index_at_589_nm": 1.76, "refractive_index_at_589_nm_by_polarisation": {"at 22° from c": 1.47, "at 47° from a": 1.75, "at 35° from b": 2.02}, "birefringence_at_long_wavelengths": 0.518, "birefringence_at_589_nm": 0.553, "abbe_number": 35, "onset_of_direct_absorption_at_1_per_μm_eV": 4.24, "onset_above_band_gap_eV": 0.22, "onset_of_direct_absorption_at_10_per_μm_eV": 4.99, "direct_absorption_at_589_nm_per_μm": 0, "efficiency_of_an_ideal_solar_cell_0.5_μm_thick_by_direct_absorption_percent": 0.0}, "structure": {"cell": {"a": 6.432, "b": 7.985, "c": 9.587, "alpha": 88.99, "beta": 73.14, "gamma": 67.84}, "sites": [["Cu", "2i", 0.2417, 0.208, 0.2061], ["C", "2i", 0.1038, 0.9238, 0.6653], ["C", "2i", 0.1282, 0.9196, 0.319], ["C", "2i", 0.1415, 0.5791, 0.0844], ["C", "2i", 0.2887, 0.7772, 0.9631], ["C", "2i", 0.3423, 0.6342, 0.3585], ["C", "2i", 0.4498, 0.344, 0.7127], ["C", "2i", 0.4683, 0.1785, 0.7665], ["O", "2i", 0.0843, 0.78, 0.7172], ["O", "2i", 0.2588, 0.2809, 0.4237], ["O", "2i", 0.2883, 0.9443, 0.6037], ["N", "2i", 0.1173, 0.736, 0.0391], ["N", "2i", 0.1309, 0.7662, 0.3737], ["N", "2i", 0.1385, 0.4445, 0.1326], ["N", "2i", 0.3195, 0.9525, 0.25], ["N", "2i", 0.43, 0.8317, 0.8984], ["H", "2i", 0.1437, 0.2542, 0.5034], ["H", "2i", 0.2804, 0.4524, 0.7244], ["H", "2i", 0.3407, 0.5088, 0.4035], ["H", "2i", 0.3174, 0.1468, 0.8226], ["H", "2i", 0.4162, 0.1985, 0.4252]], "relaxed_in": "r²SCAN+rVV10", "starting_structure": "a measured one from the Crystallography Open Database"}, "ground_state": {"method": "r²SCAN+rVV10", "program": "dft", "energy_above_hull_meV_per_atom": 256, "magnetic_order": "antiferromagnetic", "kind_of_order_is_decided_in_this_method": false}, "notes_on_the_results": {"notes": ["Every transition is moved up by 2.34 eV, which makes the least direct gap 4.03 eV, as in HSE06. That is also its band gap, to within 0.02 eV.", "The transition across r²SCAN+rVV10's least direct gap, at the zone-boundary point k = (0, 0.5, 0), is forbidden or nearly so: its Kane energy 2|p|²/m is under 0.01 eV. No transition at that point up to 3.0 eV higher has a mean Kane energy of 1 eV.", "Some polarisation reaches 1 per μm at 4.09 eV, but from 4.33 to 4.49 eV none does, and only at 5.19 eV do they all. The first polarisation lies at 53° from a and the last at 56° from b, 10° apart. In between, the strongest absorption falls back to 0.00 per μm, at 4.41 eV.", "Up to 11 eV, the mean ε₂, smoothed by 0.1 eV, has 6 peaks, of which the lowest in energy and the most prominent are 1.1 at 5.2 eV, 4.2 at 7.4 eV, 4.2 at 7.7 eV and 3.3 at 8.8 eV.", "The shift exceeds the gap that it corrects, so the strength of the absorption near the edge is uncertain. Where that absorption is strong, the index is uncertain too, even at long wavelengths. In a magnet one shift for all transitions is crude, and those within an ion's own shell, which colour many such crystals, are missing. Local fields, which are strong in a molecule or a molecular ion, would lower the index most along its bonds, and can halve the birefringence, though they hardly changed a carbonate's.", "A weaker band lies below the main absorption, and the onset at 1 per μm may be either's.", "The remaining notes are on the crystal's structure and ground state.", "Its volume ends 7% smaller than in the measured structure from which it began. The calculation leaves out thermal and zero-point expansion.", "The magnetic order is undecided, since the lowest states are too close to rank with confidence.", "The gap depends on the order: in r²SCAN+rVV10 and on the same k-points, another state, with a net moment of 1.0 μB per formula unit, has a gap that is 0.12 eV narrower."]}, "run_times": {"this_property": ["HSE06 single point with band energies (42 atoms, 18 k-points, bands at 7 k-points, spin-polarised): 3.0 min on 16 vCPUs (Intel Xeon).", "r²SCAN+rVV10 single point with independent-particle optics (42 atoms, 90 k-points, 45-point k-mesh for the optics, 199 bands, k·p interpolation between the k-points, spin-polarised): 3.0 min on 16 vCPUs (Intel Xeon).", "r²SCAN+rVV10 single point with independent-particle optics (42 atoms, 90 k-points, 1 k-point for the optics, 55 empty bands, spin-polarised): 5.6 min on 16 vCPUs (Intel Xeon).", "Together these used 3.1 vCPU-hours."]}}